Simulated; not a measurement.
{"property": "adsorption energy", "adsorbate": "Hf(MeCp)2Me(OMe)", "adsorbate_name": "methoxo(methyl)bis(methylcyclopentadienyl)hafnium", "adsorbate_formula": "C14H20HfO", "surface": "dried amorphous SiO₂, with strained, exposed Si and 1.4 free OH per nm²", "series": ["Adsorption of compounds of Hf on dried amorphous SiO₂, with strained, exposed Si and 1.4 free OH per nm², changing the ligands", "Adsorption of Hf(MeCp)2Me(OMe) on amorphous SiO₂, changing how the surface is ended"], "definition": "The energy of the slab with one adsorbate, less those of the relaxed clean slab and the free adsorbate, so that a negative one means binding. It has no zero-point, thermal or spin–orbit term.", "method": "Plane-wave PAW DFT, with a dipole correction and Gaussian smearing of 0.01 eV, extrapolated to none. r²SCAN+rVV10 relaxed the slabs at a cutoff of 570 eV with the Γ point. rev-vdW-DF2, RPBE-D3, HSE06-D3 and ωB97M-V are self-consistent single points on those structures, at 510 eV (570 for ωB97M-V). D3 is the dftd3 library's, with zero damping for RPBE and Becke–Johnson damping for HSE06. The free adsorbate is in a box, at Γ, relaxed from a conformer that the learned potential OrbMol chose. The DFT code's cutoffs are the middle of a smooth edge, and its single points have its search for lower electronic states. The slab's runs have no spin, and that with the adsorbate was tested for a magnetic state.", "slab": "The slab was cut from a glass that the learned potential PET-MAD-S 1.6 quenched from the melt, and that r²SCAN+rVV10 relaxed to zero stress. Its lower part is held, and the cut bonds there are capped with H or OH. That potential chose which silanols to condense, and annealed the top, and r²SCAN+rVV10 then chose among several forms. Its cell has 58 O, 29 Si and 8 H, and one adsorbate on one side, which is 0.69 per nm².", "search": "The learned potential PET-MAD with D3 and another learned potential proposed poses from 240 starts and 48 further moves. DFT took a few steps in 14 trials, and went on to relax 4. The search was for the whole molecule, and didn't look for its reactions, whose products may lie much lower. A further search with PET-MAD, from 80 more starts, let the molecule's ligands slip on its metal, and DFT's trials include its best whole poses. Starts were put in contact, so a barrier may lie between the gas and a structure here.", "known_errors": "Against 14 measured energies of small molecules on hydroxylated silica, r²SCAN+rVV10 failed our check. It missed them by 0.51 eV on average (95% of their mean), mostly binding too strongly, and changes between like cases by 0.30 eV (326%). The other methods' errors in the energies were 83% in rev-vdW-DF2, 78% in RPBE-D3, 101% in HSE06-D3 and 93% in ωB97M-V. All but one of those cases set a powder against the best site of a small patch of glass, which has deep hollows and strained Si. They leave out additions across a Si–O bond, by a rule made after the first results. On quartz, the one crystal, r²SCAN+rVV10's error was 5%. None of those adsorbates had Hf. In 76 adsorptions of molecules on silicon and, less often, its oxide and nitride, mostly weak ones, the mean differences from our values corrected to CCSD(T) were 8% (0.05 eV) for r²SCAN+rVV10, 10% for rev-vdW-DF2, 12% for ωB97M-V, 15% for RPBE-D3 and 17% for HSE06-D3. In 70 random cases, two searches that were at least as thorough as this one differed by over 0.05 eV in five (by up to 1.2 eV, or about 50%), and in a sixth only one of them found a minimum with the molecule whole. So a lower structure is missed in a few per cent or more. In 25 cases, 1.3 to 2 times the area moved the energy by 0.02 eV on average (1%), and 0.19 at most. In 27 cases on nine crystalline faces, a slab half as thick again moved it by 0.01 eV on average (1%) and 0.08 at most, but on rutile TiO₂(110) the thickness moved it by up to 0.3 eV (12%). ", "notes": ["This is one patch of 1.5 nm² of one glass, whose sites differ from each other and from other patches'. It has strained small rings, and hollows about 5 Å deep. Its two silanols are a vicinal pair, with no hydrogen bond. One top Si is strongly flattened, and may be unusually reactive.", "The energies here count from a higher, metastable form."], "in_r²SCAN+rVV10": {"geometry": {"about": "A bond here is a distance within 0.4 Å of the sum of two covalent radii, or 0.3 Å with H.", "binding": "Its O is bonded to 1 Si of the surface; its Hf is bonded to 1 O of the surface.", "bonds_to_the_surface": {"adsorbate O (which had bonds to 1 C and 1 Hf) to surface Si (which had bonds to 4 O)": {"ang": [1.7], "bond_index_ICOBI": [0.64]}, "adsorbate Hf (which had bonds to 11 C and 1 O) to surface O (which had bonds to 2 Si)": {"ang": [2.38], "bond_index_ICOBI": [0.33]}}, "height_of_its_lowest_C_over_the_outermost_O_ang": -1.64, "its_most_changed_bonds_free_and_adsorbed_ang": {"Hf–O": [[1.931, 2.272]], "Hf–C": [[2.53, 2.464], [2.534, 2.485], [2.257, 2.295], [2.521, 2.497]], "C–O": [[1.388, 1.45]]}, "angles_free_and_adsorbed_deg": {"at its bonded O": [[156.0], [126.3]]}, "largest_move_in_the_slab_but_for_H_ang": {"O": 0.87}, "shortest_distance_to_its_periodic_images_ang": 5.06}, "parts_of_the_energy_eV": {"straining_the_slab": 1.97, "straining_the_adsorbate": 1.52, "between_its_periodic_images_without_the_slab": -0.02, "joining_the_two_in_those_shapes": -5.63}, "rVV10's_term_within_the_whole_eV": -0.9, "bader_charges_e": {"net_on_the_adsorbate's_atoms": 0.02, "at_its_closest_bonds_before_and_after": {"adsorbate O (which had bonds to 1 C and 1 Hf)": [-1.24, -1.39], "surface Si (which had bonds to 4 O)": [3.33, 3.33], "adsorbate Hf (which had bonds to 11 C and 1 O)": [2.27, 2.26], "surface O (which had bonds to 2 Si)": [-1.66, -1.61]}}, "dipole_of_the_free_adsorbate_debye": 1.68, "shift_of_the_vacuum_level_on_adsorption_eV": -0.5, "other_relaxed_structures": [{"binding": "Its O is bonded to 1 Si of the surface; its Hf is bonded to 1 O of the surface.", "closest_bonds": ["adsorbate O (which had bonds to 1 C and 1 Hf) to surface Si (which had bonds to 4 O), 1.71 Å", "adsorbate Hf (which had bonds to 11 C and 1 O) to surface O (which had bonds to 2 Si), 2.35 Å"], "energy_from_the_same_zero_eV": -2.11}, {"binding": "Its O is bonded to 1 Si of the surface.", "closest_bonds": ["adsorbate O (which had bonds to 1 C and 1 Hf) to surface Si (which had bonds to 4 O), 1.79 Å"], "energy_from_the_same_zero_eV": -1.83}, {"binding": "Its Hf is bonded to 1 O of the surface; its O is bonded to 1 Si of the surface. It has gone into one of the slab's bonds. Within the slab 1 Si–O bond opened.", "energy_from_the_same_zero_eV": -2.13}], "structure": {"about": "In Å, from the slab's nearest atom, with z along the outward normal.", "cell_ang": [[12.048, 0.0, 0.0], [-0.184, 12.041, 0.0], [0.0, 0.0, 34.0]], "adsorbate": ["Hf -2.87 -0.33 1.76", "C -3.95 -0.30 -0.52", "C -3.79 1.07 -0.20", "C -3.01 2.09 -0.96", "C -4.62 1.33 0.92", "C -5.26 0.13 1.30", "C -4.85 -0.89 0.40", "H -3.46 -0.80 -1.34", "H -2.05 2.31 -0.49", "H -3.56 3.02 -1.01", "H -2.81 1.75 -1.98", "H -4.75 2.29 1.38", "H -5.96 0.03 2.11", "H -5.18 -1.92 0.41", "C -3.23 -2.63 2.64", "C -1.89 -2.35 3.02", "C -0.67 -3.10 2.60", "C -1.93 -1.28 3.93", "C -3.28 -0.93 4.16", "C -4.09 -1.77 3.38", "H -3.54 -3.41 1.97", "H -0.25 -3.64 3.46", "H 0.11 -2.44 2.22", "H -0.90 -3.84 1.84", "H -1.07 -0.83 4.41", "H -3.63 -0.15 4.83", "H -5.16 -1.78 3.34", "C -2.82 1.61 2.99", "H -2.12 1.58 3.83", "H -2.53 2.46 2.35", "H -3.79 1.86 3.42", "C 0.05 1.16 2.43", "O -0.76 0.46 1.45", "H -0.12 2.23 2.37", "H 1.10 0.93 2.25", "H -0.24 0.79 3.41"], "nearest_atoms_of_the_slab": ["Si 0.00 0.00 0.00", "O -1.44 -1.33 0.14", "O -0.39 3.62 0.49", "O -2.60 -3.70 -0.20", "O 0.95 1.43 -0.11", "O 1.19 -1.10 0.39", "H -0.80 4.43 0.18", "O -4.64 -3.08 -1.81", "O -5.64 -0.72 -2.84", "O -5.67 4.64 -1.34", "O -3.53 4.42 -3.44", "O -0.55 0.14 -1.59", "Si -1.39 -2.70 -0.73", "O -1.71 -2.84 -2.37", "O -5.92 1.97 -2.37", "O 0.23 -3.07 -0.75", "O -7.64 2.62 0.86", "Si 0.82 3.00 -0.41", "H -7.96 1.73 0.72", "Si -3.87 -4.31 -1.06", "O -5.00 -5.13 -0.16", "O 0.49 3.27 -1.99", "Si -5.66 -2.36 -2.87", "Si -6.44 3.52 -2.27", "O -3.39 1.06 -5.03", "O -1.19 0.06 -4.24", "Si 1.67 -2.21 -0.74", "Si -0.05 -0.13 -3.09"]}}, "orbital_levels_from_the_vacuum_eV": {"about": "A thin slab's edges differ from a thick crystal's, and may be those of either face. An empty level within 1.2 eV of the vacuum is left out.", "r²SCAN+rVV10": {"clean_slab_over_the_whole_zone": {"highest_filled": -8.0, "lowest_empty": -2.19}, "free_adsorbate": {"highest_filled": -5.34}, "with_the_adsorbate_on_the_mesh": {"highest_filled": -5.73, "lowest_empty": -1.52, "shares_of_those_on_the_adsorbate": [0.97, 0.12]}}, "HSE06": {"clean_slab_over_the_whole_zone": {"highest_filled": -8.93, "lowest_empty": -2.01}, "free_adsorbate": {"highest_filled": -5.83}, "with_the_adsorbate_on_the_mesh": {"highest_filled": -6.16, "lowest_empty": -1.29, "shares_of_those_on_the_adsorbate": [0.98, 0.15]}}}, "runs_below": "They are those on the slab with its adsorbate, and any that ran out of memory. The references' had like inputs, and are left out with their warnings. The first steps were stopped after six on purpose, which the DFT code can call a failure.", "run_times": ["relaxations with a learned potential, and not DFT (131 atoms): 58 s on one shared H100.", "search for poses with the learned potential PET-MAD-S 1.6.0 and D3, 2 runs (131 atoms): 1,917 to 2,196 s each on 16 vCPUs (AMD EPYC).", "r²SCAN+rVV10 first steps from several poses in the DFT code, 4 runs (131 atoms): 557 to 1,306 s each on 8 vCPUs (Intel Xeon).", "r²SCAN+rVV10 relaxation, 6 runs (131 atoms): 194 to 476 s each on 8 vCPUs (AMD EPYC, Intel Xeon).", "run in the DFT code that needed more memory, 5 runs: 122 to 930 s each on 8 vCPUs (AMD EPYC, Intel Xeon).", "r²SCAN+rVV10 single point, 4 runs (131 atoms): 77 to 259 s each on 16 vCPUs (AMD EPYC, Intel Xeon).", "rev-vdW-DF2 and RPBE single points (131 atoms): 108 s on 8 vCPUs (Intel Xeon).", "HSE06 single point (131 atoms): 430 s on 8 vCPUs (Intel Xeon).", "ωB97M-V single point (131 atoms): 1,188 s on 16 vCPUs (AMD EPYC)."]}